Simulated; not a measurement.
{"formula": "Fe2Rh4ZnGa", "space_group": "P4/mmm", "property": "surface energy and work function", "of": {"face": "(0 0 1)", "terminations": ["2 Rh, with FeGa at 1.48 Å beneath it as cut", "FeZn, with 2 Rh at 1.50 Å beneath it as cut"]}, "method": {"name": "r²SCAN on a slab", "program": "dft", "known_error": "In our r²SCAN tests on four faces of Fe and Ni, work functions were 0.25 to 1.0 eV too low, and Fe's mean surface energy matched measurement; other magnets' are untested."}, "notes": ["The slab was started in the crystal's magnetic order, and no other was tried at the face.", "The surface stress is rough: in our test on one face of a metal, it went from 0.8 to 1.9 N/m with the mesh and the thickness.", "The moments are sizes, for each element's outermost atoms, however deep those lie. Each is within a sphere whose radius is about 0.4 of its atom's shortest bond, so a change in that bond at the face changes the value by that alone.", "The slab's two sides differ, so its energy and stress are their means, and any pair of numbers is in the order of the terminations.", "The slab is bare and stoichiometric. A learned potential (PET-OMat) chose its cut and starting positions, from which r²SCAN relaxed it, with its middle held. A reconstruction may have been missed, and no other thickness was tried.", "The remaining notes are on the crystal's structure and ground state.", "r²SCAN can give a metal moments that are too large, or that the real one lacks, and can choose the wrong order."], "values": {"mean_surface_energy_J_per_m2": 2.51, "work_function_eV": [4.32, 3.42], "mean_tensile_surface_stress_averaged_over_directions_N_per_m": 2.0, "outer_atoms_move_out_from_slab_middle_A": [{"Rh": -0.1}, {"Fe": -0.1, "Zn": 0.0}], "moment_within_spheres_of_topmost_atoms_μB": [{"Rh": 0.67, "Fe": 3.4}, {"Rh": 0.66, "Fe": 3.43}], "their_moment_within_spheres_in_the_crystal_μB": [{"Rh": 0.64, "Fe": 3.41}, {"Rh": 0.64, "Fe": 3.43}]}, "structure": {"cell": {"a": 4.222, "c": 5.973}, "sites": [["Fe", "1a", 0, 0, 0], ["Fe", "1d", 0.5, 0.5, 0.5], ["Rh", "4i", 0, 0.5, 0.2485], ["Zn", "1b", 0, 0, 0.5], ["Ga", "1c", 0.5, 0.5, 0]], "relaxed_in": "r²SCAN", "starting_structure": "a calculated one from the Open Quantum Materials Database", "slab": {"atoms": 16, "thickness_A": 11.9, "surface_cell": {"a": 4.22, "b": 4.22, "gamma": 90.0}}}, "ground_state": {"method": "r²SCAN", "program": "dft", "energy_above_hull_meV_per_atom": 0, "magnetic_order": "ferromagnetic"}, "notes_on_the_results": {"notes": ["The cut breaks 22.4 Fe–Rh (2.59 Å), 22.4 Rh–Zn (2.59 Å), 11.2 Rh–Rh (3.00 Å), 5.6 Fe–Ga (2.99 Å) and 5.6 Fe–Zn (2.99 Å) bonds per nm², for the two new faces together.", "Another cut of this face gives 2.63 J/m²."]}, "run_times": {"this_property": ["The learned potential PET-OMat, first guess at the structure, which DFT may not use (8 atoms): 10 s on 4 vCPUs (Intel Xeon).", "The learned potential PET-OMat, screening and relaxations of candidate slabs, 4 runs (at most 96 atoms): from 21 s (1 face) to 2.2 min (13 faces) on 16 vCPUs, summing to 4.0 min.", "r²SCAN relaxation in a fixed cell, 6 runs (spin-polarised, cell with vacuum): from 24 s (16 atoms, 81 k-points, 4 steps) to 2.2 min (24 atoms, 45 k-points, 5 steps) on 16 vCPUs, summing to 7.5 min.", "r²SCAN single point, 11 runs (spin-polarised): from 9 s (8 atoms, 1,859 k-points) to 3.1 min (48 atoms, 56 k-points, cell with vacuum) on 16 vCPUs, summing to 15 min.", "Together these used 7.0 vCPU-hours.", "These runs were for 6 cuts of its faces together."]}}